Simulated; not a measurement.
{"formula": "Ag2GaAlSe4", "space_group": "I-4", "property": "point defect", "of": {"defect": "Ag vacancy", "site": ["Ag", "2c", 0, 0.5, 0.25]}, "method": {"name": "r²SCAN+rVV10 supercell at one k-point, searched from several starting structures in PBEsol, corrected for its size, and set against HSE06's band edges", "program": "VASP 6.6.1, with our DFT code for the band edges and the permittivity, and pydefect 0.10.1 for the correction", "known_error": "This sort of defect wasn't checked systematically, but donors' levels deeper than 0.1 eV were 0.4 eV from measured ones on average, and anion vacancies' 0.6 eV; formation energies were 0.5 eV off for Schottky and Frenkel pairs, nearly all in halides, and a like calculation of neutral oxygen vacancies was 0.8 eV off."}, "notes": ["Charges from +1 to −1 were calculated, in a supercell of 48 atoms whose images lie 10.9 Å apart. There, at one mean-value k-point, away from Γ, VASP relaxed seven defect structures with PBEsol, and then, with r²SCAN+rVV10, the best at each charge that the defect held. A relaxation stops, often at its first step in the second functional, once it is predicted to gain under 4 meV more in the first or 8 meV in the second, and that gain is counted. One that runs out of steps may have up to 50 meV left. The size correction (after Kumagai and Oba) uses a static permittivity of 9.2 to 9.4 by axis. Of two sites it is on the one that is lowest at a charge of −1, by 0.04 eV in PBEsol. Its other charges were started only there, and on another site its levels may differ.", "The remaining notes are on the crystal's structure and ground state.", "r²SCAN+rVV10 puts Cu's and Ag's filled d levels too high, so such a compound's gap is typically 0.6 to 1.1 eV too narrow, and can close."], "values": {"host_band_gap_eV": 1.88, "stable_charges": [0, -1], "transition_levels": [{"charges": "0/-1", "above_valence_band_eV": 0.08, "below_conduction_band_eV": 1.8, "kind": "shallow acceptor"}], "formation_energy_with_fermi_level_at_valence_band_top_eV": {"0": 0.81, "-1": 0.89}, "formation_energy_with_fermi_level_in_mid_gap_eV": -0.06, "growth_for_these_energies": {"favours_the_defect": "most", "chemical_potentials_from_elements_at_0_K_eV": {"Ag": -0.32}, "in_equilibrium_with": ["elemental Se", "solid AgGaSe₂ from the Materials Project", "solid Ga₂Se₃ from the Materials Project"]}, "opposite_growth": {"chemical_potentials_from_elements_at_0_K_eV": {"Ag": 0.0}, "in_equilibrium_with": ["elemental Ag"], "adds_to_formation_energy_eV": 0.32}}, "structure": {"cell": {"a": 5.985, "c": 10.886}, "sites": [["Ag", "2a", 0, 0, 0], ["Ag", "2c", 0, 0.5, 0.25], ["Ga", "2b", 0, 0, 0.5], ["Al", "2d", 0, 0.5, 0.75], ["Se", "8g", 0.2163, 0.2509, 0.6259]], "relaxed_in": "r²SCAN+rVV10", "starting_structure": "a calculated one from the Open Quantum Materials Database"}, "ground_state": {"method": "r²SCAN+rVV10", "program": "our DFT code", "energy_above_hull_meV_per_atom": 1, "magnetic_order": "none"}, "notes_on_the_results": {"notes": ["Aligned by the mean electrostatic potential, HSE06's valence-band top lies 0.38 eV below r²SCAN+rVV10's, and its conduction-band bottom 0.23 eV above r²SCAN+rVV10's, whose gap is 1.27 eV with the supercell's settings. Unless it is said below, a deep level stays put while those edges move, so its depth changes by that edge's shift.", "The level (0/−1) is shallow: no deeper state of its hole was found by a search that began in PBEsol, and a hydrogen-like model with a calculated band mass of 0.51 free-electron masses binds it by roughly 0.08 eV.", "At a charge of −1, its 4 nearest Se (at first 2.64 Å away) move about 0.2 Å inwards.", "These energies put the crystal 1 meV per atom above its competing phases of other formulas, which is within the functional's error, so it is taken as level with them, which narrows the chemical potentials' range or fixes them.", "With the Fermi level less than 1.00 eV below the conduction-band bottom its energy is below zero, so it would form until it had pushed the Fermi level back."]}, "run_times": {"this_property": ["Our DFT code, r²SCAN single point, 2 runs (8 atoms): 8 s (4×4×4 k-mesh) and 15 s (200 k-points) on 4 vCPUs (AMD EPYC).", "Our DFT code, r²SCAN single point with band energies, 3 runs (8 atoms): from 9 s (4×4×4 k-mesh, bands at 3 k-points) to 21 s (4×4×4 k-mesh, bands at 62 k-points) on 4 vCPUs (AMD EPYC), summing to 40 s.", "Our DFT code, HSE06 single point with band energies (8 atoms, 75 k-points, bands at 2 k-points): 57 s on 16 vCPUs (AMD EPYC).", "Our DFT code, r²SCAN DFPT Γ-point phonons, permittivity and Born charges with their ground state (8 atoms, 128 k-points, further k-points of its own for the field's response): 78 s on 16 vCPUs (AMD EPYC).", "pydefect, finite-size charge corrections, 8 runs: 2 to 3 s each on 4 vCPUs (Intel Xeon), summing to 17 s.", "Its runs, timed or not, include those on the perfect crystal, and any on an element, but not those behind its hull of competing phases."]}}